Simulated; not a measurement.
{"material": "amorphous SiO₂/largely crystalline HfO₂ with an oxide layer of 75% Sr and 25% Pr", "family": "dipole layers between amorphous silica and largely crystalline hafnia", "design": {"dopant": "Sr", "codopant": "Pr", "share": 25}, "added_cations_1e14_per_cm2": {"Pr": 1.81, "Sr": 5.44}, "method": "Learned potentials made this structure. NEP89 quenched the two films, and PET-MAD relaxed them, and then, with every mass set to 25 u, melted the middle of the stack at 5000 K, held it at 3200 K for 4.5 ps, cooled it to 1400 K in 9 ps and then to 100 K, and relaxed it. r²SCAN in our DFT code at 500 eV (PAW, Γ point, dipole correction) then relaxed it for up to 12 steps, towards 0.12 eV/Å. Atoms tagged 0 stayed where the potentials put them, and those tagged 2 moved as one body. The undoped stacks' and crystalline oxides' values were calculated beforehand in our DFT code, with the same PAW files. A threshold shift is the vacuum step of a blank, which is the same stack with a layer of HfO₂, less this stack's. The learned potential is poor for open 4f shells, so it melted La in place of Pr, and only the DFT relaxation tells the two apart. There Pr is trivalent, with its 4f electrons held in the core, so their levels are left out of the gap.", "check_against_measurements": "This method missed its check: for six elements, differences between mean shifts were 0.32 V off, where 0.25 was allowed and predicting no change gives 0.44. That supports a large change's direction, and not its size. The other quantities are unchecked. No measured shift was compared for Pr. Measured with Sr alone, in other stacks: the most negative of five caps of unknown dose (Kirsch et al., Applied Physics Letters, 2008), whose shifts were 0.25 to 0.6 V in size (Sivasubramani et al., VLSI Symposium 2007).", "limits": "There is no silicon channel, gate metal or fixed charge, and the layer was put at the interface by hand. The potentials have no explicit long-range electrostatics. PET-MAD's energies favour large dipoles more than r²SCAN's do, so it probably exaggerates differences between layers. The slab's free faces can set its gap. The melt's height is fixed by an assumed volume for each oxide, which the added thickness mostly repeats.", "note": "This is one small glass. Its step scatters from glass to glass by 0.6 to 1.2 V, depending on the layer, so only the mean of many is a prediction. A state's shares are as our DFT code divides it among the atoms, and another division would give other shares.", "caution": "Some of these results are doubtful; see the notes after them.", "zero_of_the_shifts": "The blank only adds HfO₂ to HfO₂, which should shift nothing, yet its vacuum step lies 0.26 ± 0.05 V from that of the stack with no layer, for an unknown cause. So the zero of these shifts is unsure by about that much, and those from the blank were mostly more negative than the measured ones.", "threshold_shift_of_all_cells_V": {"mean": -0.888, "standard_error": 0.077, "cells": 127, "mean_from_the_stack_with_no_layer": -0.621}, "r2SCAN": {"vacuum_step_hafnia_less_silica_eV": -0.257, "slab_gap_eV": 4.176, "highest_filled_state_shares": {"O": 0.95, "Si": 0.02, "Hf": 0.01, "Sr": 0.02, "Pr": 0.0}, "lowest_empty_state_shares": {"O": 0.65, "Si": 0.16, "Hf": 0.04, "Sr": 0.08, "Pr": 0.07}, "threshold_shift_V": -1.236, "largest_force_left_eV_per_angstrom": 0.106, "dopants": {"Pr": {"effective_coordination_number": 4.93, "oxygen_bond_angstrom": 2.418, "share_of_its_oxygens_on_Si": 0.27, "share_of_its_oxygens_on_Hf": 0.73}, "Sr": {"effective_coordination_number": 6.06, "oxygen_bond_angstrom": 2.581, "share_of_its_oxygens_on_Si": 0.57, "share_of_its_oxygens_on_Hf": 0.54}}, "Si_O_Si_bridges": 43, "oxygens_on_one_Si": 10, "O_O_bonds": 0}, "HSE06_on_that_structure": {"vacuum_step_hafnia_less_silica_eV": -0.385, "slab_gap_eV": 5.208}, "structure_from_the_learned_potentials": {"cell_angstrom": [10.5, 10.5, 29.0], "elements": "O Si Si O O Si Si O O Si O O Si O O O O O Si O O O O O O O O O Si O O Si O O O Si Si O O O Si O O O Si O O Si O O Si Si Si O Si O O O O Si O O Si Si Si O Si Si O O O O Hf Hf O Hf Hf O O O Hf Hf O O O O O O O O O O Hf O O O Hf Hf Hf O O O O O O Hf O Hf O O O O O O O O O Hf Hf Hf O O O Hf O O O Hf O O Hf Hf Hf O O Hf O O Hf O O Hf O Hf Sr O Pr Sr O Sr O O O O Sr O Pr Sr O Sr O", "tags": "10001011111010010011000010101010111011110000100001011100011010100010011012111211221212221212222112122111222112121122222121111112121121222211112211111111111111111", "positions_angstrom": [[10.121, 0.016, 9.938], [2.773, 7.508, 6.015], [5.548, 6.995, 6.819], [3.584, 1.217, 7.76], [2.345, 1.517, 10.088], [3.217, 6.475, 8.525], [9.62, 5.681, 10.447], [3.187, 3.195, 11.876], [4.512, 0.088, 10.313], [4.601, 0.301, 11.983], [8.474, 2.467, 9.047], [2.497, 7.604, 7.615], [2.238, 1.86, 11.717], [8.548, 8.969, 5.857], [0.393, 4.509, 6.594], [8.578, 9.613, 11.978], [6.854, 7.806, 7.331], [10.115, 5.268, 8.957], [3.776, 1.266, 9.381], [5.185, 9.364, 12.418], [9.142, 8.653, 8.427], [6.147, 5.694, 6.058], [2.276, 0.732, 5.628], [8.913, 0.657, 7.394], [0.528, 6.129, 11.192], [10.33, 0.14, 5.25], [0.844, 2.184, 12.33], [8.212, 4.478, 7.301], [8.785, 0.234, 10.861], [4.796, 1.503, 5.478], [9.335, 4.195, 11.163], [2.027, 4.667, 6.547], [2.905, 6.821, 10.062], [8.54, 1.733, 11.475], [4.852, 2.401, 9.713], [0.05, 9.358, 8.848], [5.513, 3.828, 9.569], [3.075, 0.614, 12.451], [5.554, 1.44, 12.684], [1.831, 8.225, 12.104], [6.69, 4.342, 6.758], [7.545, 0.778, 5.134], [4.416, 7.71, 5.863], [2.776, 3.269, 6.138], [5.624, 2.701, 13.775], [5.593, 3.934, 7.9], [2.401, 5.958, 5.58], [9.656, 5.201, 7.409], [9.346, 6.672, 6.798], [5.434, 4.112, 12.895], [8.824, 0.057, 5.862], [4.094, 4.554, 12.006], [1.555, 7.38, 10.806], [0.835, 8.238, 9.654], [1.202, 10.078, 5.955], [2.55, 5.073, 8.036], [4.798, 6.534, 8.179], [8.392, 6.634, 10.606], [4.612, 4.868, 10.44], [6.364, 1.635, 5.891], [6.912, 3.827, 10.398], [6.475, 1.238, 7.473], [8.33, 3.058, 10.564], [3.366, 1.736, 6.245], [7.773, 1.135, 8.456], [0.888, 9.844, 7.546], [5.445, 8.044, 13.387], [8.456, 7.984, 7.123], [6.737, 3.186, 5.646], [3.162, 5.516, 12.866], [7.54, 0.109, 9.71], [1.851, 8.677, 5.362], [4.29, 3.516, 19.697], [4.573, 2.176, 23.44], [5.932, 2.238, 19.613], [8.017, 3.718, 19.739], [1.108, 8.962, 19.609], [2.822, 1.028, 23.864], [0.659, 5.234, 17.74], [0.91, 10.365, 18.126], [2.82, 10.094, 22.337], [6.325, 10.092, 22.335], [9.827, 4.567, 20.18], [4.572, 3.429, 21.859], [2.722, 4.802, 20.242], [6.325, 8.719, 23.805], [9.823, 8.718, 23.817], [8.083, 8.681, 21.854], [5.115, 10.19, 18.093], [2.82, 6.28, 23.866], [6.464, 9.657, 20.195], [4.573, 0.705, 22.05], [9.82, 4.838, 22.341], [8.072, 5.957, 22.046], [6.323, 1.027, 23.863], [2.246, 7.408, 19.212], [6.974, 0.783, 18.738], [4.572, 7.427, 23.437], [6.156, 5.726, 18.045], [1.064, 8.681, 21.854], [8.075, 3.431, 21.857], [9.906, 10.006, 20.29], [4.996, 7.371, 18.503], [9.682, 1.663, 16.678], [1.071, 0.708, 22.048], [2.819, 4.84, 22.344], [4.571, 5.954, 22.051], [1.048, 5.824, 19.53], [6.27, 4.794, 20.147], [6.324, 3.469, 23.812], [8.656, 1.906, 19.33], [8.074, 0.708, 22.045], [2.84, 9.898, 20.205], [10.32, 8.036, 16.861], [1.071, 3.43, 21.861], [2.818, 8.72, 23.805], [6.322, 6.279, 23.864], [8.074, 2.175, 23.439], [6.322, 4.841, 22.341], [8.419, 8.428, 19.719], [4.573, 8.679, 21.854], [4.633, 4.306, 17.89], [2.888, 2.276, 19.033], [8.233, 2.927, 16.217], [6.188, 6.067, 16.11], [1.564, 6.123, 15.119], [10.187, 7.411, 19.82], [8.074, 7.427, 23.437], [7.622, 7.006, 18.677], [9.818, 3.467, 23.815], [10.378, 6.171, 16.127], [9.885, 10.078, 16.637], [1.069, 7.428, 23.438], [8.213, 9.86, 15.527], [9.819, 6.275, 23.866], [9.822, 10.089, 22.339], [9.822, 1.024, 23.866], [1.07, 5.955, 22.05], [4.595, 8.943, 19.567], [9.26, 4.576, 15.419], [6.929, 8.213, 14.061], [8.885, 8.965, 13.916], [2.822, 3.47, 23.816], [1.071, 2.174, 23.443], [6.375, 8.582, 16.488], [7.719, 4.189, 17.8], [0.661, 1.81, 19.424], [7.465, 5.625, 13.857], [6.789, 1.637, 16.974], [0.898, 4.429, 13.077], [4.332, 7.998, 14.571], [9.555, 7.136, 14.229], [7.1, 2.937, 14.455], [4.446, 2.735, 14.864], [4.309, 1.771, 17.006], [8.3, 9.728, 18.163], [1.936, 8.284, 14.264], [6.53, 8.011, 10.443], [0.148, 9.762, 14.721], [3.976, 5.32, 15.277], [5.661, 6.824, 12.385]]}, "structure_after_r2SCAN": {"cell_angstrom": [10.5, 10.5, 29.0], "elements": "O Si Si O O Si Si O O Si O O Si O O O O O Si O O O O O O O O O Si O O Si O O O Si Si O O O Si O O O Si O O Si O O Si Si Si O Si O O O O Si O O Si Si Si O Si Si O O O O Hf Hf O Hf Hf O O O Hf Hf O O O O O O O O O O Hf O O O Hf Hf Hf O O O O O O Hf O Hf O O O O O O O O O Hf Hf Hf O O O Hf O O O Hf O O Hf Hf Hf O O Hf O O Hf O O Hf O Hf Sr O Pr Sr O Sr O O O O Sr O Pr Sr O Sr O", "tags": "10001011111010010011000010101010111011110000100001011100011010100010011012111211221212221212222112122111222112121122222121111112121121222211112211111111111111111", "positions_angstrom": [[10.139, 0.055, 9.886], [2.773, 7.508, 6.015], [5.548, 6.995, 6.819], [3.584, 1.217, 7.76], [2.376, 1.475, 10.052], [3.217, 6.475, 8.525], [9.662, 5.65, 10.466], [3.025, 3.165, 11.887], [4.482, -0.08, 10.158], [4.614, 0.128, 11.817], [8.443, 2.485, 9.028], [2.497, 7.604, 7.615], [2.226, 1.732, 11.688], [8.548, 8.969, 5.857], [0.393, 4.509, 6.594], [8.611, 9.511, 11.827], [6.854, 7.806, 7.331], [10.115, 5.268, 8.957], [3.799, 1.198, 9.355], [5.235, 9.219, 12.274], [9.142, 8.653, 8.427], [6.147, 5.694, 6.058], [2.276, 0.732, 5.628], [8.913, 0.657, 7.394], [0.57, 6.083, 11.183], [10.33, 0.14, 5.25], [0.801, 1.908, 12.291], [8.212, 4.478, 7.301], [8.809, 0.221, 10.826], [4.796, 1.503, 5.478], [9.328, 4.155, 11.151], [2.027, 4.667, 6.547], [2.906, 6.818, 10.051], [8.53, 1.708, 11.446], [4.942, 2.271, 9.702], [0.05, 9.358, 8.848], [5.48, 3.756, 9.56], [3.142, 0.516, 12.357], [5.616, 1.304, 12.347], [1.829, 8.236, 12.06], [6.69, 4.342, 6.758], [7.545, 0.778, 5.134], [4.416, 7.71, 5.863], [2.776, 3.269, 6.138], [5.619, 2.496, 13.49], [5.593, 3.934, 7.9], [2.401, 5.958, 5.58], [9.656, 5.201, 7.409], [9.346, 6.672, 6.798], [5.31, 3.985, 12.784], [8.824, 0.057, 5.862], [3.976, 4.52, 11.939], [1.56, 7.364, 10.79], [0.803, 8.208, 9.641], [1.202, 10.078, 5.955], [2.55, 5.073, 8.036], [4.798, 6.534, 8.179], [8.447, 6.604, 10.714], [4.461, 4.728, 10.347], [6.364, 1.635, 5.891], [6.88, 3.83, 10.414], [6.475, 1.238, 7.473], [8.297, 3.038, 10.553], [3.366, 1.736, 6.245], [7.773, 1.135, 8.456], [0.888, 9.844, 7.546], [5.466, 7.801, 13.125], [8.456, 7.984, 7.123], [6.737, 3.186, 5.646], [3.073, 5.502, 12.815], [7.548, 0.102, 9.687], [1.851, 8.677, 5.362], [4.511, 2.972, 19.224], [4.73, 1.537, 22.952], [6.257, 1.751, 19.23], [8.171, 3.063, 19.277], [1.192, 8.363, 18.796], [2.979, 0.389, 23.376], [0.716, 4.66, 17.412], [1.122, 10.099, 17.612], [2.977, 9.455, 21.849], [6.482, 9.453, 21.847], [10.001, 3.909, 19.738], [4.729, 2.79, 21.37], [2.898, 4.193, 19.77], [6.482, 8.08, 23.317], [9.98, 8.079, 23.328], [8.24, 8.042, 21.366], [5.26, 9.651, 17.657], [2.977, 5.641, 23.378], [6.624, 9.079, 19.713], [4.73, 0.066, 21.561], [9.977, 4.2, 21.853], [8.229, 5.318, 21.558], [6.48, 0.388, 23.375], [2.414, 6.804, 18.682], [7.109, 0.249, 18.233], [4.729, 6.788, 22.949], [6.381, 5.21, 17.63], [1.221, 8.042, 21.366], [8.232, 2.792, 21.368], [10.117, 9.392, 19.766], [5.207, 6.825, 18.12], [9.771, 1.268, 15.972], [1.228, 0.069, 21.56], [2.976, 4.201, 21.856], [4.728, 5.315, 21.562], [1.213, 5.275, 19.164], [6.465, 4.281, 19.672], [6.481, 2.83, 23.323], [8.892, 1.32, 18.754], [8.232, 0.069, 21.557], [2.91, 9.282, 19.667], [10.78, 7.718, 16.793], [1.228, 2.791, 21.373], [2.975, 8.081, 23.317], [6.479, 5.64, 23.376], [8.232, 1.536, 22.951], [6.479, 4.202, 21.852], [8.584, 7.903, 19.224], [4.73, 8.04, 21.366], [4.818, 3.809, 17.446], [3.159, 1.694, 18.615], [8.299, 2.527, 15.751], [6.266, 5.573, 15.691], [1.559, 5.623, 15.026], [10.319, 6.821, 19.368], [8.231, 6.788, 22.948], [7.909, 6.55, 17.963], [9.975, 2.828, 23.327], [10.378, 5.77, 15.988], [10.053, 9.791, 16.251], [1.226, 6.789, 22.95], [8.356, 9.377, 15.186], [9.976, 5.636, 23.378], [9.98, 9.45, 21.851], [9.979, 0.385, 23.378], [1.227, 5.316, 21.562], [4.711, 8.391, 19.136], [9.363, 4.198, 15.062], [7.029, 7.833, 13.631], [9.045, 8.555, 13.611], [2.979, 2.83, 23.328], [1.228, 1.535, 22.955], [6.522, 8.064, 16.106], [7.891, 3.703, 17.381], [0.915, 1.273, 19.235], [7.483, 5.307, 13.476], [6.869, 1.169, 16.515], [0.772, 4.158, 13.056], [4.459, 7.817, 14.401], [9.639, 6.735, 14.121], [7.129, 2.722, 14.056], [4.484, 2.368, 14.604], [4.272, 1.066, 16.532], [8.469, 9.258, 17.717], [2.082, 7.71, 14.176], [6.648, 8.05, 10.352], [0.31, 9.289, 14.429], [3.982, 4.758, 15.255], [5.504, 6.647, 12.029]]}, "notes_on_the_results": {"known_limit": "Where our DFT code holds a lanthanide's 4f shell in the core, it uses pslibrary's PAW files with an added f projector. That projector was set by agreement with VASP, so a repeat in VASP isn't wholly independent. "}, "run_times": ["melt and quench of 2 cells with the learned potential PET-MAD, 64 runs (161 atoms): 2,069 to 5,123 s each on 4 vCPUs (AMD EPYC, Intel Xeon).", "r²SCAN relaxation in our DFT code, 127 runs (161 atoms): 134 to 1,292 s each on 16 vCPUs (AMD EPYC, Intel Xeon).", "HSE06 single point in our DFT code, 4 runs (161 atoms): 418 to 782 s each on 16 vCPUs (AMD EPYC, Intel Xeon)."]}